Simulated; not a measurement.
{"material": "amorphous SiO₂/largely crystalline HfO₂ with an oxide layer of 50% Dy and 50% Nd", "family": "dipole layers between amorphous silica and largely crystalline hafnia", "design": {"dopant": "Dy", "codopant": "Nd", "share": 50}, "added_cations_1e14_per_cm2": {"Dy": 3.63, "Nd": 3.63}, "method": "Learned potentials made this structure. NEP89 quenched the two films, and PET-MAD relaxed them, and then, with every mass set to 25 u, melted the middle of the stack at 5000 K, held it at 3200 K for 4.5 ps, cooled it to 1400 K in 9 ps and then to 100 K, and relaxed it. r²SCAN in our DFT code at 500 eV (PAW, Γ point, dipole correction) then relaxed it for up to 12 steps, towards 0.12 eV/Å. Atoms tagged 0 stayed where the potentials put them, and those tagged 2 moved as one body. The undoped stacks' and crystalline oxides' values were calculated beforehand in our DFT code, with the same PAW files. A threshold shift is the vacuum step of a blank, which is the same stack with a layer of HfO₂, less this stack's. The learned potential is poor for open 4f shells, so it melted Y in place of Dy, and only the DFT relaxation tells the two apart. There Dy is trivalent, with its 4f electrons held in the core, so their levels are left out of the gap. The learned potential is poor for open 4f shells, so it melted La in place of Nd, and only the DFT relaxation tells the two apart. There Nd is trivalent, with its 4f electrons held in the core, so their levels are left out of the gap.", "check_against_measurements": "This method missed its check: for six elements, differences between mean shifts were 0.32 V off, where 0.25 was allowed and predicting no change gives 0.44. That supports a large change's direction, and not its size. The other quantities are unchecked. Measured with Dy alone, in other stacks: about −0.25 V from a 1 nm cap, of which an unknown share reached the interface (Van Elshocht et al., Journal of Vacuum Science and Technology B 27, 209, 2009). No measured shift was compared for Nd.", "limits": "There is no silicon channel, gate metal or fixed charge, and the layer was put at the interface by hand. The potentials have no explicit long-range electrostatics. PET-MAD's energies favour large dipoles more than r²SCAN's do, so it probably exaggerates differences between layers. The slab's free faces can set its gap. The melt's height is fixed by an assumed volume for each oxide, which the added thickness mostly repeats.", "note": "This is one small glass. Its step scatters from glass to glass by 0.6 to 1.2 V, depending on the layer, so only the mean of many is a prediction. A state's shares are as our DFT code divides it among the atoms, and another division would give other shares.", "caution": "Some of these results are doubtful; see the notes after them.", "zero_of_the_shifts": "The blank only adds HfO₂ to HfO₂, which should shift nothing, yet its vacuum step lies 0.26 ± 0.05 V from that of the stack with no layer, for an unknown cause. So the zero of these shifts is unsure by about that much, and those from the blank were mostly more negative than the measured ones.", "threshold_shift_of_all_cells_V": {"mean": -0.592, "standard_error": 0.069, "cells": 128, "mean_from_the_stack_with_no_layer": -0.327}, "r2SCAN": {"vacuum_step_hafnia_less_silica_eV": -1.515, "slab_gap_eV": 3.918, "highest_filled_state_shares": {"O": 0.95, "Si": 0.02, "Hf": 0.0, "Dy": 0.0, "Nd": 0.02}, "lowest_empty_state_shares": {"O": 0.39, "Si": 0.0, "Hf": 0.6, "Dy": 0.0, "Nd": 0.0}, "threshold_shift_V": -0.413, "largest_force_left_eV_per_angstrom": 0.065, "dopants": {"Dy": {"effective_coordination_number": 5.4, "oxygen_bond_angstrom": 2.274, "share_of_its_oxygens_on_Si": 0.24, "share_of_its_oxygens_on_Hf": 0.71}, "Nd": {"effective_coordination_number": 4.69, "oxygen_bond_angstrom": 2.353, "share_of_its_oxygens_on_Si": 0.59, "share_of_its_oxygens_on_Hf": 0.41}}, "Si_O_Si_bridges": 43, "oxygens_on_one_Si": 10, "O_O_bonds": 0}, "structure_from_the_learned_potentials": {"cell_angstrom": [10.5, 10.5, 29.0], "elements": "O O O O Si O O Si Si Si O O Si O O O O Si Si O O O O O Si Si O Si O O O O O Si Si Si O Si Si Si Si O O O O O O Si O O O O O O O O O O Si Si Si O O Si O O Si O O O Si O O O O O Hf O O Hf O O O O Hf O O O O O O O Hf O Hf O Hf O O Hf O O Hf Hf Hf Hf O Hf Hf O O Hf O O Hf O O O O O O Hf Hf O Hf O O O O O Hf Hf Hf O O Hf O Hf O O Hf O O O O Dy Dy Nd O Dy O O O O Dy Nd O O O O Nd O O Nd", "tags": "10110100000110001001000101100101011111111000110110010101111011101001000121111222212212211111221112221112111221121212212121112112121222221221122211111111111111111111", "positions_angstrom": [[1.128, 7.718, 9.81], [8.428, 9.501, 7.27], [1.201, 2.547, 9.511], [3.265, 5.714, 11.77], [6.46, 1.243, 5.793], [10.301, 9.856, 9.651], [7.334, 5.438, 5.51], [0.918, 10.482, 6.308], [5.293, 10.36, 8.038], [8.407, 6.592, 5.969], [3.147, 2.494, 5.876], [0.912, 6.523, 12.56], [3.842, 9.728, 13.674], [2.041, 4.934, 5.847], [6.105, 4.55, 7.76], [6.341, 0.931, 7.386], [5.035, 10.27, 9.644], [0.314, 2.493, 8.12], [7.405, 8.448, 7.965], [2.462, 9.914, 9.704], [0.814, 1.424, 7.03], [8.409, 8.034, 5.138], [5.873, 8.886, 7.577], [4.929, 5.529, 9.734], [0.693, 5.272, 6.714], [8.978, 9.423, 10.443], [6.631, 4.12, 11.838], [3.574, 0.929, 5.922], [9.287, 2.164, 8.513], [4.931, 2.969, 9.914], [3.861, 0.274, 7.397], [5.397, 10.373, 14.008], [2.281, 0.068, 5.41], [1.158, 9.181, 9.116], [3.827, 9.528, 10.506], [2.023, 5.309, 12.723], [0.52, 6.216, 18.061], [0.433, 6.304, 9.401], [8.787, 1.928, 10.072], [10.225, 7.622, 12.895], [5.849, 1.42, 13.63], [7.872, 6.982, 7.461], [10.147, 10.115, 5.359], [5.003, 0.852, 5.123], [7.766, 8.659, 9.582], [3.718, 10.024, 12.042], [0.218, 3.897, 7.379], [6.15, 2.837, 11.03], [2.808, 0.032, 14.619], [9.927, 5.966, 5.943], [1.153, 6.205, 7.942], [9.314, 8.329, 11.628], [7.592, 0.254, 5.133], [4.023, 7.924, 10.398], [3.555, 4.084, 7.887], [8.554, 0.47, 10.817], [5.694, 6.738, 12.017], [7.325, 2.516, 9.972], [0.744, 3.534, 10.751], [6.264, 4.364, 6.128], [4.464, 6.477, 10.999], [9.064, 6.568, 13.446], [9.365, 6.231, 9.655], [4.898, 4.13, 8.801], [1.412, 3.769, 12.237], [6.743, 2.852, 5.679], [3.355, 4.049, 6.261], [1.004, 5.006, 10.183], [0.94, 9.397, 7.512], [4.732, 4.597, 5.573], [8.635, 9.6, 5.661], [3.895, 8.167, 13.975], [4.47, 9.588, 22.061], [3.0, 0.859, 20.176], [0.843, 1.707, 14.823], [8.379, 4.339, 20.179], [9.772, 7.837, 18.169], [7.239, 0.842, 23.821], [1.941, 9.586, 21.855], [0.699, 2.589, 23.443], [7.239, 7.844, 23.833], [0.666, 4.341, 19.808], [7.239, 4.337, 23.827], [4.796, 4.342, 23.869], [4.143, 0.855, 18.308], [4.796, 7.836, 23.872], [4.475, 2.591, 22.056], [8.459, 7.854, 20.169], [8.032, 0.859, 19.996], [3.077, 7.924, 20.239], [3.115, 4.286, 20.229], [0.273, 9.702, 17.925], [5.944, 2.589, 23.45], [9.718, 9.588, 22.064], [8.496, 6.349, 15.408], [9.592, 4.524, 15.81], [7.1, 2.76, 19.7], [4.797, 0.841, 23.872], [7.19, 6.097, 21.872], [5.943, 9.588, 23.453], [0.595, 7.91, 19.844], [4.497, 4.134, 16.541], [1.528, 2.512, 19.705], [0.694, 6.089, 23.446], [4.196, 4.207, 18.521], [1.601, 9.662, 19.732], [0.379, 0.797, 19.938], [3.356, 7.839, 22.341], [5.939, 6.09, 23.453], [5.057, 8.134, 16.724], [8.302, 6.26, 17.95], [8.603, 7.84, 22.354], [3.395, 6.138, 18.369], [7.189, 9.59, 21.868], [7.312, 6.118, 19.709], [4.473, 6.091, 22.053], [10.051, 4.343, 23.874], [7.052, 7.714, 15.071], [1.992, 7.842, 23.819], [5.324, 0.971, 16.715], [9.719, 6.092, 22.06], [1.741, 6.13, 19.7], [7.106, 9.418, 19.766], [2.867, 2.552, 18.055], [3.359, 4.34, 22.338], [5.247, 2.356, 19.164], [9.303, 0.681, 16.152], [1.946, 2.591, 21.855], [9.735, 7.81, 16.186], [1.992, 4.336, 23.812], [4.28, 8.046, 18.521], [3.361, 0.839, 22.338], [8.607, 4.341, 22.353], [10.052, 0.84, 23.872], [9.722, 2.593, 22.06], [0.698, 9.586, 23.445], [5.342, 9.927, 19.089], [8.609, 0.84, 22.35], [1.992, 0.837, 23.809], [6.053, 4.672, 19.125], [9.455, 0.832, 18.13], [1.943, 6.095, 21.859], [10.05, 7.837, 23.877], [7.194, 2.595, 21.866], [7.949, 2.62, 17.89], [6.322, 3.029, 16.092], [9.757, 4.386, 18.031], [7.746, 6.036, 11.291], [2.933, 9.631, 18.133], [0.672, 9.991, 15.463], [0.2, 2.408, 18.031], [4.877, 2.527, 14.293], [7.25, 1.665, 14.429], [2.585, 4.976, 14.196], [6.559, 9.567, 16.058], [2.809, 2.778, 15.209], [0.229, 8.848, 13.749], [8.043, 9.472, 18.003], [9.727, 2.913, 11.064], [5.948, 7.579, 19.596], [9.46, 2.638, 14.53], [6.956, 4.973, 15.259], [5.873, 1.584, 12.022], [5.014, 6.42, 14.75]]}, "structure_after_r2SCAN": {"cell_angstrom": [10.5, 10.5, 29.0], "elements": "O O O O Si O O Si Si Si O O Si O O O O Si Si O O O O O Si Si O Si O O O O O Si Si Si O Si Si Si Si O O O O O O Si O O O O O O O O O O Si Si Si O O Si O O Si O O O Si O O O O O Hf O O Hf O O O O Hf O O O O O O O Hf O Hf O Hf O O Hf O O Hf Hf Hf Hf O Hf Hf O O Hf O O Hf O O O O O O Hf Hf O Hf O O O O O Hf Hf Hf O O Hf O Hf O O Hf O O O O Dy Dy Nd O Dy O O O O Dy Nd O O O O Nd O O Nd", "tags": "10110100000110001001000101100101011111111000110110010101111011101001000121111222212212211111221112221112111221121212212121112112121222221221122211111111111111111111", "positions_angstrom": [[1.047, 7.719, 9.806], [8.428, 9.501, 7.27], [1.192, 2.532, 9.514], [3.079, 5.768, 11.495], [6.46, 1.243, 5.793], [10.238, 9.869, 9.626], [7.334, 5.438, 5.51], [0.918, 10.482, 6.308], [5.293, 10.36, 8.038], [8.407, 6.592, 5.969], [3.147, 2.494, 5.876], [0.74, 6.532, 12.411], [3.555, 9.793, 13.474], [2.041, 4.934, 5.847], [6.105, 4.55, 7.76], [6.341, 0.931, 7.386], [5.015, 10.315, 9.63], [0.314, 2.493, 8.12], [7.405, 8.448, 7.965], [2.406, 9.931, 9.595], [0.814, 1.424, 7.03], [8.409, 8.034, 5.138], [5.873, 8.886, 7.577], [4.957, 5.57, 9.688], [0.693, 5.272, 6.714], [8.903, 9.46, 10.404], [6.749, 4.091, 11.79], [3.574, 0.929, 5.922], [9.287, 2.164, 8.513], [4.899, 3.01, 9.937], [3.861, 0.274, 7.397], [5.15, 10.346, 13.766], [2.281, 0.068, 5.41], [1.093, 9.174, 9.101], [3.758, 9.59, 10.41], [1.909, 5.41, 12.537], [0.038, 6.294, 17.638], [0.349, 6.309, 9.374], [8.744, 1.936, 10.035], [10.082, 7.628, 12.793], [5.628, 1.379, 13.396], [7.872, 6.982, 7.461], [10.147, 10.115, 5.359], [5.003, 0.852, 5.123], [7.695, 8.679, 9.57], [3.498, 10.192, 11.877], [0.218, 3.897, 7.379], [6.183, 2.854, 10.958], [2.599, 0.181, 14.422], [9.927, 5.966, 5.943], [1.153, 6.205, 7.942], [9.182, 8.368, 11.572], [7.592, 0.254, 5.133], [4.013, 7.994, 10.322], [3.555, 4.084, 7.887], [8.474, 0.493, 10.786], [5.51, 6.685, 12.028], [7.303, 2.551, 9.844], [0.685, 3.508, 10.733], [6.264, 4.364, 6.128], [4.371, 6.52, 10.898], [8.88, 6.56, 13.232], [9.281, 6.264, 9.62], [4.898, 4.13, 8.801], [1.391, 3.793, 12.197], [6.743, 2.852, 5.679], [3.355, 4.049, 6.261], [0.858, 4.978, 10.15], [0.94, 9.397, 7.512], [4.732, 4.597, 5.573], [8.635, 9.6, 5.661], [3.473, 8.232, 13.665], [3.957, 9.684, 21.584], [2.519, 0.939, 19.692], [0.57, 1.777, 14.528], [7.881, 4.432, 19.716], [9.298, 7.925, 17.795], [6.726, 0.938, 23.344], [1.428, 9.682, 21.378], [0.186, 2.684, 22.966], [6.726, 7.94, 23.355], [0.215, 4.424, 19.379], [6.726, 4.433, 23.35], [4.282, 4.438, 23.392], [3.697, 0.934, 17.801], [4.282, 7.932, 23.395], [3.961, 2.686, 21.579], [7.956, 7.933, 19.704], [7.54, 0.944, 19.581], [2.608, 8.035, 19.75], [2.651, 4.38, 19.75], [-0.172, 9.768, 17.564], [5.431, 2.685, 22.972], [9.204, 9.684, 21.587], [8.086, 6.387, 15.131], [9.146, 4.523, 15.464], [6.604, 2.84, 19.25], [4.284, 0.937, 23.395], [6.677, 6.193, 21.394], [5.429, 9.684, 22.976], [0.13, 7.985, 19.44], [4.07, 4.152, 16.087], [1.08, 2.591, 19.231], [0.181, 6.185, 22.968], [3.722, 4.28, 18.03], [1.15, 9.74, 19.262], [-0.094, 0.882, 19.515], [2.843, 7.935, 21.863], [5.425, 6.186, 22.976], [4.752, 8.225, 16.311], [7.831, 6.332, 17.504], [8.09, 7.936, 21.877], [2.94, 6.23, 17.878], [6.676, 9.686, 21.39], [6.802, 6.2, 19.234], [3.96, 6.187, 21.576], [9.538, 4.438, 23.397], [6.72, 7.772, 14.643], [1.479, 7.938, 23.342], [4.993, 1.021, 16.351], [9.206, 6.188, 21.582], [1.287, 6.214, 19.224], [6.585, 9.504, 19.316], [2.41, 2.621, 17.556], [2.846, 4.436, 21.86], [4.758, 2.448, 18.719], [8.994, 0.73, 15.789], [1.432, 2.687, 21.378], [9.244, 7.91, 15.843], [1.479, 4.432, 23.335], [3.813, 8.147, 18.018], [2.848, 0.935, 21.861], [8.094, 4.437, 21.875], [9.539, 0.936, 23.395], [9.208, 2.688, 21.583], [0.184, 9.682, 22.968], [4.805, 10.006, 18.707], [8.096, 0.936, 21.872], [1.479, 0.933, 23.332], [5.607, 4.74, 18.564], [9.014, 0.92, 17.766], [1.43, 6.191, 21.382], [9.537, 7.933, 23.399], [6.681, 2.691, 21.389], [7.53, 2.661, 17.489], [5.958, 3.119, 15.752], [9.279, 4.45, 17.67], [7.61, 6.134, 11.228], [2.451, 9.72, 17.581], [0.495, 10.156, 15.25], [-0.252, 2.494, 17.622], [4.621, 2.528, 13.893], [6.957, 1.61, 14.298], [2.525, 5.168, 13.994], [6.355, 9.641, 15.637], [2.533, 2.874, 14.674], [0.132, 8.828, 13.649], [7.606, 9.59, 17.609], [9.692, 2.857, 11.078], [5.458, 7.66, 19.119], [9.112, 2.601, 14.28], [6.517, 5.077, 14.991], [5.907, 1.522, 11.826], [4.677, 6.525, 14.488]]}, "notes_on_the_results": {"known_limit": "Where our DFT code holds a lanthanide's 4f shell in the core, it uses pslibrary's PAW files with an added f projector. That projector was set by agreement with VASP, so a repeat in VASP isn't wholly independent. "}, "run_times": ["melt and quench of 2 cells with the learned potential PET-MAD, 64 runs (164 atoms): 3,372 to 6,911 s each on 4 vCPUs (AMD EPYC).", "r²SCAN relaxation in our DFT code, 128 runs (164 atoms): 130 to 1,704 s each on 16 vCPUs (AMD EPYC, Intel Xeon).", "HSE06 single point in our DFT code, 4 runs (164 atoms): 450 to 790 s each on 16 vCPUs (AMD EPYC)."]}